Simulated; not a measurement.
{"material": "amorphous SiO₂/largely crystalline HfO₂ with an oxide layer of 75% Al and 25% Te", "family": "dipole layers between amorphous silica and largely crystalline hafnia", "design": {"dopant": "Al", "codopant": "Te", "share": 25}, "added_cations_1e14_per_cm2": {"Al": 5.44, "Te": 1.81}, "method": "Learned potentials made this structure. NEP89 quenched the two films, and PET-MAD relaxed them, and then, with every mass set to 25 u, melted the middle of the stack at 5000 K, held it at 3200 K for 4.5 ps, cooled it to 1400 K in 9 ps and then to 100 K, and relaxed it. r²SCAN at 500 eV (PAW, Γ point, dipole correction) then relaxed it for up to 12 steps, towards 0.12 eV/Å. Atoms tagged 0 stayed where the potentials put them, and those tagged 2 moved as one body. The undoped stacks' and crystalline oxides' values were calculated beforehand in the DFT code, with the same PAW files. A threshold shift is the vacuum step of a blank, which is the same stack with a layer of HfO₂, less this stack's.", "check_against_measurements": "This method missed its check: for six elements, differences between mean shifts were 0.32 V off, where 0.25 was allowed and predicting no change gives 0.44. That supports a large change's direction, and not its size. The other quantities are unchecked. Measured with Al alone, in other stacks: +40 mV for each 10¹⁴/cm² (Suarez-Segovia et al., IEEE Electron Device Letters), and +0.12 V for 0.56 nm of its oxide (Zheng et al., IEEE Transactions on Electron Devices, 2022). No measured shift was compared for Te.", "limits": "There is no silicon channel, gate metal or fixed charge, and the layer was put at the interface by hand. The potentials have no explicit long-range electrostatics. PET-MAD's energies favour large dipoles more than r²SCAN's do, so it probably exaggerates differences between layers. The slab's free faces can set its gap. The melt's height is fixed by an assumed volume for each oxide, which the added thickness mostly repeats.", "note": "This is one small glass. Its step scatters from glass to glass by 0.6 to 1.2 V, depending on the layer, so only the mean of many is a prediction. A state's shares are as the DFT code divides it among the atoms, and another division would give other shares.", "zero_of_the_shifts": "The blank only adds HfO₂ to HfO₂, which should shift nothing, yet its vacuum step lies 0.26 ± 0.05 V from that of the stack with no layer, for an unknown cause. So the zero of these shifts is unsure by about that much, and those from the blank were mostly more negative than the measured ones. This layer's mean shift is negative from the blank and positive from the stack with no layer, so the calculation doesn't show which way it moves a threshold.", "threshold_shift_of_all_cells_V": {"mean": -0.056, "standard_error": 0.079, "cells": 127, "mean_from_the_stack_with_no_layer": 0.21}, "r2SCAN": {"vacuum_step_hafnia_less_silica_eV": -0.989, "slab_gap_eV": 3.799, "highest_filled_state_shares": {"O": 0.96, "Si": 0.0, "Hf": 0.04, "Te": 0.0, "Al": 0.0}, "lowest_empty_state_shares": {"O": 0.42, "Si": 0.0, "Hf": 0.25, "Te": 0.31, "Al": 0.02}, "threshold_shift_V": -0.426, "largest_force_left_eV_per_angstrom": 0.094, "dopants": {"Al": {"effective_coordination_number": 4.0, "oxygen_bond_angstrom": 1.781, "share_of_its_oxygens_on_Si": 0.2, "share_of_its_oxygens_on_Hf": 0.6}, "Te": {"effective_coordination_number": 2.96, "oxygen_bond_angstrom": 1.887, "share_of_its_oxygens_on_Si": 0.0, "share_of_its_oxygens_on_Hf": 0.5}}, "Si_O_Si_bridges": 44, "oxygens_on_one_Si": 8, "O_O_bonds": 0}, "structure_from_the_learned_potentials": {"cell_angstrom": [10.5, 10.5, 29.0], "elements": "O O O O O Si Si O Si Si Si O Si Si O O O Si O Si Si O O Si Si Si O O O O O Si O O O O O O O O Si O O O Si O O O O O O O O Si O O O Si Si O Si Si Si O Si O Si O O O O O Hf O O O Hf O Hf O O O O O O O Hf O O O Hf Hf O O O O Hf O O O O O O Hf Hf O Hf O Hf O O Hf O O Hf Hf O O Hf O Hf O Hf O Hf O Hf O O Hf O Hf O O Hf O O O O O O O Hf Hf O O O O O Te O Al Al O Te O Al O O Al O Al O Al O", "tags": "101011000000111100101101001100010011001110100001010111001011010010110110211222221212112212212221212111111112222111222112211211122212121221211211111111111111111111111", "positions_angstrom": [[9.454, 7.718, 10.373], [6.463, 9.793, 5.31], [1.464, 4.728, 17.684], [7.145, 3.904, 5.691], [5.994, 9.89, 12.649], [0.036, 1.181, 9.128], [5.062, 9.721, 6.148], [4.737, 3.018, 6.234], [2.286, 0.317, 6.228], [1.471, 7.931, 7.497], [6.609, 5.971, 8.584], [3.157, 4.156, 7.964], [3.066, 4.011, 12.036], [8.514, 6.425, 10.76], [1.24, 8.088, 9.085], [6.966, 4.473, 12.616], [5.326, 6.929, 8.209], [5.747, 4.28, 6.426], [2.816, 8.264, 13.623], [3.699, 2.698, 7.424], [0.288, 8.682, 10.243], [6.329, 3.08, 10.428], [3.79, 0.089, 5.592], [6.133, 3.241, 12.036], [8.681, 3.822, 6.259], [6.807, 9.943, 8.578], [10.413, 10.248, 9.895], [3.835, 9.12, 11.334], [4.597, 8.189, 6.039], [6.177, 4.528, 7.977], [0.676, 4.201, 8.603], [5.763, 1.78, 9.637], [8.748, 3.639, 7.879], [8.982, 10.395, 5.371], [2.831, 5.518, 12.446], [7.008, 6.207, 10.121], [1.889, 9.407, 6.94], [8.011, 6.479, 7.863], [9.646, 2.365, 9.847], [7.067, 1.005, 9.002], [2.011, 3.494, 9.098], [4.516, 2.015, 8.643], [6.871, 5.059, 17.573], [9.978, 0.842, 7.587], [9.97, 1.032, 5.972], [5.452, 10.163, 7.688], [8.366, 7.775, 5.548], [1.525, 1.896, 9.28], [2.732, 6.909, 7.245], [1.171, 8.662, 11.599], [0.962, 0.732, 5.364], [1.873, 2.115, 15.335], [5.05, 0.841, 10.748], [2.521, 9.226, 12.341], [9.45, 2.54, 5.612], [2.49, 1.681, 7.102], [8.121, 6.672, 12.332], [7.912, 9.303, 5.889], [5.312, 9.8, 11.175], [6.331, 9.204, 9.989], [9.066, 6.73, 6.603], [6.91, 5.986, 13.216], [4.341, 6.862, 6.899], [4.889, 5.607, 5.994], [5.965, 0.702, 13.66], [9.337, 5.275, 5.921], [9.661, 3.866, 9.197], [4.191, 5.991, 15.839], [0.046, 7.358, 6.933], [2.599, 3.848, 10.531], [9.274, 5.038, 10.267], [7.828, 9.237, 7.523], [9.715, 9.337, 22.15], [4.652, 5.776, 20.028], [9.082, 2.393, 16.496], [0.328, 0.587, 21.87], [7.047, 7.586, 23.241], [5.896, 2.336, 23.68], [4.456, 2.335, 22.16], [3.087, 9.328, 23.622], [2.052, 7.304, 17.638], [0.643, 5.837, 23.686], [9.45, 4.023, 18.635], [5.896, 5.84, 23.68], [2.838, 1.092, 17.866], [7.168, 2.536, 19.153], [7.048, 4.087, 23.246], [3.086, 5.831, 23.634], [10.021, 9.222, 19.944], [0.329, 4.085, 21.873], [9.713, 2.337, 22.152], [1.014, 7.715, 19.568], [3.05, 0.585, 21.675], [5.576, 4.085, 21.864], [3.087, 2.327, 23.639], [4.941, 7.146, 18.032], [9.714, 5.837, 22.149], [10.05, 7.503, 17.996], [0.644, 2.334, 23.69], [7.61, 7.849, 18.551], [2.068, 2.644, 19.688], [8.149, 0.152, 18.908], [2.057, 9.377, 19.651], [1.302, 0.686, 19.772], [8.636, 5.912, 18.52], [5.88, 0.26, 17.586], [0.742, 6.329, 16.45], [5.577, 7.583, 21.854], [4.459, 5.833, 22.159], [3.053, 7.573, 21.674], [8.335, 2.34, 23.618], [5.989, 7.452, 19.699], [10.411, 7.696, 15.153], [0.284, 0.907, 18.012], [1.796, 7.582, 23.259], [1.794, 4.082, 23.266], [8.304, 4.087, 21.661], [5.378, 9.339, 20.067], [3.533, 6.507, 13.975], [8.303, 0.591, 21.661], [7.044, 0.587, 23.243], [7.171, 5.706, 19.953], [3.34, 5.838, 18.288], [8.335, 9.337, 23.61], [0.743, 4.226, 19.585], [10.182, 2.194, 20.121], [9.018, 1.995, 18.475], [3.051, 4.074, 21.682], [0.645, 9.334, 23.687], [4.46, 9.333, 22.152], [2.022, 5.896, 19.839], [1.796, 0.583, 23.261], [6.945, 0.423, 14.892], [0.332, 7.587, 21.865], [6.218, 0.588, 19.434], [5.896, 9.337, 23.673], [8.336, 5.84, 23.613], [6.236, 8.391, 15.867], [8.306, 7.584, 21.658], [4.263, 3.968, 18.137], [10.02, 5.971, 20.058], [5.574, 0.587, 21.858], [5.992, 4.157, 19.356], [6.013, 6.559, 16.303], [6.634, 1.956, 12.85], [0.958, 10.102, 15.797], [5.4, 6.578, 13.24], [7.31, 5.919, 14.789], [4.565, 3.518, 12.297], [9.86, 9.456, 15.085], [4.473, 1.128, 14.122], [1.522, 1.002, 16.717], [6.764, 9.961, 16.308], [8.68, 9.587, 16.647], [8.59, 3.898, 15.442], [1.766, 5.37, 14.963], [2.812, 1.458, 13.853], [2.225, 3.071, 13.116], [9.378, 5.37, 16.484], [3.517, 2.457, 18.704], [10.103, 3.742, 14.345], [8.947, 9.063, 18.478], [4.802, 2.179, 19.911], [1.331, 3.69, 14.579], [2.175, 0.209, 12.862]]}, "structure_after_r2SCAN": {"cell_angstrom": [10.5, 10.5, 29.0], "elements": "O O O O O Si Si O Si Si Si O Si Si O O O Si O Si Si O O Si Si Si O O O O O Si O O O O O O O O Si O O O Si O O O O O O O O Si O O O Si Si O Si Si Si O Si O Si O O O O O Hf O O O Hf O Hf O O O O O O O Hf O O O Hf Hf O O O O Hf O O O O O O Hf Hf O Hf O Hf O O Hf O O Hf Hf O O Hf O Hf O Hf O Hf O Hf O O Hf O Hf O O Hf O O O O O O O Hf Hf O O O O O Te O Al Al O Te O Al O O Al O Al O Al O", "tags": "101011000000111100101101001100010011001110100001010111001011010010110110211222221212112212212221212111111112222111222112211211122212121221211211111111111111111111111", "positions_angstrom": [[9.509, 7.73, 10.342], [6.463, 9.793, 5.31], [1.909, 4.568, 17.657], [7.145, 3.904, 5.691], [6.102, 9.815, 12.595], [0.048, 1.176, 9.127], [5.062, 9.721, 6.148], [4.737, 3.018, 6.234], [2.286, 0.317, 6.228], [1.471, 7.931, 7.497], [6.609, 5.971, 8.584], [3.157, 4.156, 7.964], [3.244, 3.926, 12.01], [8.577, 6.43, 10.713], [1.288, 8.092, 9.086], [7.177, 4.374, 12.569], [5.326, 6.929, 8.209], [5.747, 4.28, 6.426], [2.993, 8.125, 13.567], [3.699, 2.698, 7.424], [0.348, 8.684, 10.25], [6.426, 3.042, 10.374], [3.79, 0.089, 5.592], [6.316, 3.163, 11.99], [8.681, 3.822, 6.259], [6.807, 9.943, 8.578], [10.463, 10.246, 9.903], [3.929, 9.035, 11.272], [4.597, 8.189, 6.039], [6.177, 4.528, 7.977], [0.676, 4.201, 8.603], [5.784, 1.766, 9.61], [8.748, 3.639, 7.879], [8.982, 10.395, 5.371], [3.061, 5.431, 12.451], [7.048, 6.215, 10.114], [1.889, 9.407, 6.94], [8.011, 6.479, 7.863], [9.648, 2.352, 9.843], [7.084, 0.999, 8.963], [2.018, 3.502, 9.109], [4.516, 2.015, 8.643], [7.304, 4.906, 17.545], [9.978, 0.842, 7.587], [9.97, 1.032, 5.972], [5.452, 10.163, 7.688], [8.366, 7.775, 5.548], [1.529, 1.905, 9.279], [2.732, 6.909, 7.245], [1.252, 8.639, 11.599], [0.962, 0.732, 5.364], [2.206, 1.977, 15.336], [5.104, 0.801, 10.724], [2.654, 9.115, 12.318], [9.45, 2.54, 5.612], [2.49, 1.681, 7.102], [8.282, 6.626, 12.299], [7.912, 9.303, 5.889], [5.382, 9.757, 11.145], [6.395, 9.17, 9.965], [9.066, 6.73, 6.603], [7.137, 5.875, 13.192], [4.341, 6.862, 6.899], [4.889, 5.607, 5.994], [6.204, 0.609, 13.613], [9.337, 5.275, 5.921], [9.667, 3.848, 9.187], [4.576, 5.915, 15.814], [0.046, 7.358, 6.933], [2.67, 3.802, 10.532], [9.307, 5.033, 10.236], [7.828, 9.237, 7.523], [10.284, 9.153, 22.115], [5.163, 5.586, 19.987], [9.428, 2.255, 16.487], [0.896, 0.403, 21.836], [7.615, 7.402, 23.206], [6.464, 2.153, 23.646], [5.024, 2.151, 22.126], [3.656, 9.144, 23.588], [2.501, 7.132, 17.629], [1.211, 5.653, 23.652], [9.933, 3.846, 18.626], [6.464, 5.656, 23.646], [3.332, 0.912, 17.817], [7.673, 2.364, 19.169], [7.616, 3.903, 23.212], [3.654, 5.648, 23.6], [10.52, 9.046, 19.893], [0.897, 3.901, 21.839], [10.281, 2.153, 22.118], [1.506, 7.541, 19.539], [3.618, 0.401, 21.641], [6.144, 3.901, 21.83], [3.655, 2.143, 23.604], [5.376, 7.01, 18.025], [10.282, 5.653, 22.114], [10.505, 7.334, 17.97], [1.212, 2.15, 23.655], [8.079, 7.676, 18.512], [2.581, 2.471, 19.647], [8.642, -0.032, 18.887], [2.557, 9.199, 19.646], [1.805, 0.506, 19.74], [9.108, 5.735, 18.519], [6.385, 0.145, 17.539], [1.159, 6.177, 16.464], [6.145, 7.399, 21.82], [5.027, 5.649, 22.125], [3.621, 7.389, 21.64], [8.903, 2.157, 23.584], [6.472, 7.278, 19.663], [10.841, 7.534, 15.14], [0.765, 0.748, 17.973], [2.364, 7.398, 23.225], [2.362, 3.898, 23.231], [8.872, 3.903, 21.627], [5.89, 9.166, 20.031], [3.797, 6.405, 13.968], [8.871, 0.407, 21.626], [7.612, 0.404, 23.209], [7.666, 5.526, 19.932], [3.813, 5.661, 18.26], [8.903, 9.154, 23.576], [1.236, 4.04, 19.554], [10.696, 2.008, 20.083], [9.498, 1.824, 18.455], [3.619, 3.891, 21.647], [1.213, 9.151, 23.653], [5.028, 9.149, 22.118], [2.526, 5.71, 19.824], [2.364, 0.399, 23.227], [7.247, 0.304, 14.787], [0.9, 7.404, 21.831], [6.719, 0.423, 19.392], [6.464, 9.153, 23.639], [8.904, 5.657, 23.578], [6.695, 8.265, 15.849], [8.874, 7.401, 21.624], [4.73, 3.794, 18.095], [10.535, 5.801, 20.017], [6.142, 0.403, 21.824], [6.475, 3.98, 19.314], [6.408, 6.446, 16.291], [6.832, 1.853, 12.755], [1.45, 9.888, 15.81], [5.637, 6.476, 13.209], [7.61, 5.774, 14.738], [4.747, 3.433, 12.246], [10.36, 9.304, 15.056], [4.735, 1.053, 14.127], [2.001, 0.816, 16.697], [7.213, 9.851, 16.224], [9.143, 9.453, 16.577], [8.937, 3.758, 15.458], [2.143, 5.202, 14.967], [3.078, 1.349, 13.821], [2.465, 2.945, 13.098], [9.777, 5.212, 16.464], [4.015, 2.272, 18.656], [10.428, 3.604, 14.346], [9.418, 8.89, 18.436], [5.301, 2.001, 19.86], [1.649, 3.545, 14.594], [2.382, 0.094, 12.887]]}, "run_times": ["melt and quench of 2 cells with the learned potential PET-MAD, 64 runs (165 atoms): 1,908 to 4,987 s each on 4 vCPUs (AMD EPYC, Intel Xeon).", "r²SCAN relaxation, 128 runs (165 atoms): 108 to 736 s each on 16 vCPUs (AMD EPYC, Intel Xeon).", "HSE06 single point, 4 runs (165 atoms): 373 to 729 s each on 16 vCPUs (AMD EPYC, Intel Xeon)."]}